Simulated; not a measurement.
{"material": "amorphous SiO₂/largely crystalline HfO₂ with an oxide layer of 75% Lu and 25% Sr", "family": "dipole layers between amorphous silica and largely crystalline hafnia", "design": {"dopant": "Lu", "codopant": "Sr", "share": 25}, "added_cations_1e14_per_cm2": {"Lu": 5.44, "Sr": 1.81}, "method": "Learned potentials made this structure. NEP89 quenched the two films, and PET-MAD relaxed them, and then, with every mass set to 25 u, melted the middle of the stack at 5000 K, held it at 3200 K for 4.5 ps, cooled it to 1400 K in 9 ps and then to 100 K, and relaxed it. r²SCAN at 500 eV (PAW, Γ point, dipole correction) then relaxed it for up to 12 steps, towards 0.12 eV/Å. Atoms tagged 0 stayed where the potentials put them, and those tagged 2 moved as one body. The undoped stacks' and crystalline oxides' values were calculated beforehand in the DFT code, with the same PAW files. A threshold shift is the vacuum step of a blank, which is the same stack with a layer of HfO₂, less this stack's.", "check_against_measurements": "This method missed its check: for six elements, differences between mean shifts were 0.32 V off, where 0.25 was allowed and predicting no change gives 0.44. That supports a large change's direction, and not its size. The other quantities are unchecked. No measured shift was compared for Lu. Measured with Sr alone, in other stacks: the most negative of five caps of unknown dose (Kirsch et al., Applied Physics Letters, 2008), whose shifts were 0.25 to 0.6 V in size (Sivasubramani et al., VLSI Symposium 2007).", "limits": "There is no silicon channel, gate metal or fixed charge, and the layer was put at the interface by hand. The potentials have no explicit long-range electrostatics. PET-MAD's energies favour large dipoles more than r²SCAN's do, so it probably exaggerates differences between layers. The slab's free faces can set its gap. The melt's height is fixed by an assumed volume for each oxide, which the added thickness mostly repeats.", "note": "This is one small glass. Its step scatters from glass to glass by 0.6 to 1.2 V, depending on the layer, so only the mean of many is a prediction. A state's shares are as the DFT code divides it among the atoms, and another division would give other shares.", "zero_of_the_shifts": "The blank only adds HfO₂ to HfO₂, which should shift nothing, yet its vacuum step lies 0.26 ± 0.05 V from that of the stack with no layer, for an unknown cause. So the zero of these shifts is unsure by about that much, and those from the blank were mostly more negative than the measured ones.", "threshold_shift_of_all_cells_V": {"mean": -0.418, "standard_error": 0.079, "cells": 126, "mean_from_the_stack_with_no_layer": -0.154}, "r2SCAN": {"vacuum_step_hafnia_less_silica_eV": -1.7, "slab_gap_eV": 3.483, "highest_filled_state_shares": {"O": 0.94, "Si": 0.05, "Hf": 0.0, "Lu": 0.0, "Sr": 0.01}, "lowest_empty_state_shares": {"O": 0.42, "Si": 0.0, "Hf": 0.56, "Lu": 0.02, "Sr": 0.0}, "threshold_shift_V": 0.175, "largest_force_left_eV_per_angstrom": 0.088, "dopants": {"Lu": {"effective_coordination_number": 4.91, "oxygen_bond_angstrom": 2.182, "share_of_its_oxygens_on_Si": 0.28, "share_of_its_oxygens_on_Hf": 0.8}, "Sr": {"effective_coordination_number": 4.71, "oxygen_bond_angstrom": 2.524, "share_of_its_oxygens_on_Si": 0.7, "share_of_its_oxygens_on_Hf": 0.6}}, "Si_O_Si_bridges": 41, "oxygens_on_one_Si": 14, "O_O_bonds": 0}, "structure_from_the_learned_potentials": {"cell_angstrom": [10.5, 10.5, 29.0], "elements": "O Si Si O O O Si O O O O Si O Si Si O Si Si O O O Si Si O O O O O O O O O Si O O O Si Si O O O Si O O O O Si O Si O Si O O O O Si O O Si Si O O Si Si O O Si O Si O O O Hf O O Hf O O Hf O O O Hf Hf Hf O O Hf O O Hf O O Hf O O O Hf O O O O O O Hf Hf O O O O O O O O O O O Hf Hf O O O O O O Hf Hf O O Hf O O Hf Hf Hf O O O O Hf O Hf Hf Hf O Lu O O Lu Sr O O O Sr O Lu Lu O Lu Lu O O O", "tags": "1101111001111010111110111011011110010100000000110000011001111100100100001221221122211221221112221111111221112112122212211121221222112222211112211111111111111111111", "positions_angstrom": [[1.544, 2.586, 9.578], [1.737, 8.089, 9.347], [0.545, 3.571, 8.781], [9.778, 1.621, 10.069], [10.178, 4.38, 9.98], [9.511, 4.07, 17.303], [4.696, 1.28, 11.816], [4.433, 6.752, 5.194], [5.133, 9.379, 5.69], [8.981, 9.769, 10.682], [4.856, 5.461, 9.439], [8.635, 4.899, 10.345], [5.727, 5.009, 12.896], [8.955, 9.348, 6.83], [4.396, 4.105, 13.269], [5.259, 4.156, 5.25], [2.406, 9.737, 11.423], [8.895, 9.814, 12.309], [0.782, 2.517, 12.152], [5.013, 1.415, 10.227], [8.412, 4.898, 11.959], [8.358, 6.497, 8.084], [6.086, 9.337, 12.014], [7.31, 3.154, 13.73], [5.914, 0.441, 12.559], [4.256, 7.725, 7.631], [8.69, 6.388, 9.674], [1.369, 0.23, 15.017], [6.817, 6.023, 8.008], [4.456, 2.735, 12.437], [2.168, 8.607, 12.541], [10.18, 9.385, 13.174], [5.932, 0.346, 9.398], [9.848, 2.943, 7.806], [9.446, 10.3, 8.044], [5.117, 8.291, 12.701], [4.066, 5.213, 5.628], [0.746, 1.745, 10.77], [5.896, 3.523, 7.66], [5.955, 1.586, 5.735], [10.474, 4.151, 5.517], [6.244, 3.152, 6.114], [1.408, 8.662, 7.867], [2.59, 8.597, 5.627], [10.284, 9.016, 5.905], [8.441, 7.936, 7.404], [7.349, 4.674, 13.214], [1.158, 0.2, 11.014], [6.064, 0.06, 6.348], [7.864, 3.404, 5.928], [1.165, 8.214, 6.334], [2.559, 4.74, 5.18], [1.379, 4.453, 7.683], [7.436, 0.902, 9.284], [3.083, 5.042, 13.119], [1.242, 4.994, 6.132], [0.971, 6.608, 6.163], [2.534, 6.605, 9.26], [0.131, 3.282, 16.398], [8.945, 0.365, 9.495], [5.947, 9.509, 10.376], [7.297, 4.166, 9.749], [9.262, 3.897, 6.592], [3.867, 6.323, 8.421], [2.879, 9.081, 10.019], [5.434, 0.229, 7.848], [4.122, 8.143, 6.033], [0.566, 7.772, 10.326], [6.134, 4.733, 8.721], [9.126, 5.378, 7.234], [7.634, 10.082, 6.191], [3.843, 5.244, 7.227], [2.631, 5.39, 15.171], [5.487, 7.704, 22.003], [5.485, 10.428, 21.81], [10.372, 10.334, 16.606], [8.986, 7.704, 22.002], [7.238, 5.218, 23.764], [7.292, 1.39, 14.605], [0.306, 0.83, 20.038], [8.989, 10.427, 21.81], [0.236, 2.777, 23.814], [8.986, 3.925, 23.391], [8.965, 6.721, 19.522], [7.838, 3.221, 18.236], [3.735, 5.218, 23.765], [8.984, 2.453, 22.002], [1.304, 8.663, 14.374], [3.735, 8.026, 23.817], [7.236, 2.776, 23.82], [8.787, 10.441, 19.65], [6.878, 9.602, 19.512], [8.461, 7.238, 17.709], [8.988, 9.174, 23.393], [0.237, 8.026, 23.816], [0.237, 10.469, 23.767], [2.957, 8.679, 15.586], [2.063, 5.403, 19.476], [4.92, 9.724, 17.625], [0.388, 6.34, 20.115], [5.691, 7.058, 18.104], [2.249, 6.257, 17.696], [9.018, 0.667, 15.357], [0.235, 5.219, 23.765], [1.987, 3.924, 23.391], [7.0, 8.64, 17.517], [3.886, 5.965, 20.076], [5.795, 3.906, 18.317], [7.236, 10.467, 23.767], [1.561, 10.141, 17.974], [3.382, 1.786, 17.277], [8.988, 5.178, 21.807], [7.15, 6.966, 20.296], [1.987, 10.427, 21.81], [5.487, 5.178, 21.808], [5.487, 2.453, 22.004], [5.348, 1.103, 15.221], [5.487, 3.925, 23.392], [7.236, 6.589, 22.291], [10.457, 8.509, 15.905], [10.096, 3.121, 14.899], [9.857, 8.681, 19.697], [1.987, 2.453, 22.002], [7.872, 1.773, 19.606], [3.736, 2.777, 23.817], [3.736, 1.338, 22.293], [5.833, 5.605, 19.467], [7.237, 8.026, 23.818], [1.985, 5.178, 21.808], [1.987, 9.174, 23.392], [7.905, 4.928, 19.246], [3.594, 0.994, 20.011], [0.235, 6.588, 22.29], [5.487, 9.175, 23.393], [0.235, 1.338, 22.292], [1.986, 7.705, 22.0], [3.736, 10.468, 23.768], [1.852, 3.519, 19.212], [8.649, 10.063, 17.684], [1.971, 1.644, 18.709], [3.438, 8.599, 19.594], [7.235, 1.339, 22.293], [3.736, 6.589, 22.29], [4.837, 9.939, 19.652], [3.428, 0.333, 12.07], [5.829, 7.15, 14.312], [8.552, 0.83, 12.855], [4.272, 6.405, 15.624], [3.73, 7.707, 17.372], [9.541, 6.221, 15.745], [7.181, 2.454, 16.475], [7.63, 5.834, 14.298], [0.425, 1.883, 17.229], [1.305, 6.09, 11.745], [7.563, 8.895, 12.582], [1.395, 9.282, 19.951], [10.471, 1.416, 13.758], [6.624, 8.533, 15.644], [3.584, 0.139, 15.945], [5.06, 2.86, 16.548], [1.499, 4.15, 16.23], [1.2, 6.565, 14.381], [4.223, 3.828, 14.878]]}, "structure_after_r2SCAN": {"cell_angstrom": [10.5, 10.5, 29.0], "elements": "O Si Si O O O Si O O O O Si O Si Si O Si Si O O O Si Si O O O O O O O O O Si O O O Si Si O O O Si O O O O Si O Si O Si O O O O Si O O Si Si O O Si Si O O Si O Si O O O Hf O O Hf O O Hf O O O Hf Hf Hf O O Hf O O Hf O O Hf O O O Hf O O O O O O Hf Hf O O O O O O O O O O O Hf Hf O O O O O O Hf Hf O O Hf O O Hf Hf Hf O O O O Hf O Hf Hf Hf O Lu O O Lu Sr O O O Sr O Lu Lu O Lu Lu O O O", "tags": "1101111001111010111110111011011110010100000000110000011001111100100100001221221122211221221112221111111221112112122212211121221222112222211112211111111111111111111", "positions_angstrom": [[1.574, 2.602, 9.556], [1.751, 8.14, 9.363], [0.545, 3.571, 8.781], [9.815, 1.64, 10.048], [10.184, 4.402, 9.953], [9.614, 4.17, 17.161], [4.788, 1.379, 11.734], [4.433, 6.752, 5.194], [5.133, 9.379, 5.69], [9.041, 9.769, 10.644], [4.854, 5.455, 9.437], [8.647, 4.928, 10.324], [5.818, 5.135, 12.801], [8.955, 9.348, 6.83], [4.487, 4.218, 13.13], [5.259, 4.156, 5.25], [2.458, 9.857, 11.417], [8.956, 9.817, 12.269], [0.767, 2.74, 12.086], [5.069, 1.491, 10.147], [8.491, 4.986, 11.94], [8.358, 6.497, 8.084], [6.126, 9.42, 11.983], [7.362, 3.229, 13.63], [6.008, 0.547, 12.48], [4.256, 7.725, 7.631], [8.702, 6.417, 9.667], [1.467, 0.294, 14.909], [6.817, 6.023, 8.008], [4.562, 2.857, 12.297], [2.279, 8.719, 12.517], [10.199, 9.321, 13.152], [5.967, 0.379, 9.369], [9.848, 2.943, 7.806], [9.446, 10.3, 8.044], [5.136, 8.423, 12.711], [4.066, 5.213, 5.628], [0.757, 1.846, 10.776], [5.896, 3.523, 7.66], [5.955, 1.586, 5.735], [10.474, 4.151, 5.517], [6.244, 3.152, 6.114], [1.408, 8.662, 7.867], [2.59, 8.597, 5.627], [10.284, 9.016, 5.905], [8.441, 7.936, 7.404], [7.417, 4.762, 13.176], [1.16, 0.335, 11.213], [6.064, 0.06, 6.348], [7.864, 3.404, 5.928], [1.165, 8.214, 6.334], [2.559, 4.74, 5.18], [1.379, 4.453, 7.683], [7.471, 0.929, 9.268], [3.159, 5.131, 12.972], [1.242, 4.994, 6.132], [0.971, 6.608, 6.163], [2.566, 6.664, 9.288], [0.249, 3.387, 16.27], [8.974, 0.385, 9.483], [5.964, 9.551, 10.349], [7.302, 4.189, 9.764], [9.262, 3.897, 6.592], [3.867, 6.323, 8.421], [2.828, 9.244, 9.967], [5.434, 0.229, 7.848], [4.122, 8.143, 6.033], [0.603, 7.811, 10.366], [6.134, 4.733, 8.721], [9.126, 5.378, 7.234], [7.634, 10.082, 6.191], [3.843, 5.244, 7.227], [2.724, 5.462, 15.022], [5.497, 7.799, 21.876], [5.496, 10.523, 21.683], [10.459, 10.429, 16.508], [8.997, 7.799, 21.875], [7.249, 5.313, 23.637], [7.385, 1.465, 14.507], [0.336, 0.943, 19.913], [8.999, 10.522, 21.683], [0.246, 2.872, 23.687], [8.997, 4.02, 23.264], [8.99, 6.878, 19.429], [7.912, 3.36, 18.09], [3.746, 5.314, 23.638], [8.995, 2.548, 21.875], [1.377, 8.701, 14.3], [3.746, 8.121, 23.69], [7.246, 2.871, 23.693], [8.841, 10.591, 19.522], [6.927, 9.741, 19.407], [8.503, 7.385, 17.614], [8.998, 9.269, 23.266], [0.247, 8.121, 23.689], [0.248, 10.564, 23.64], [3.035, 8.728, 15.516], [2.069, 5.501, 19.378], [4.963, 9.806, 17.527], [0.395, 6.438, 20.012], [5.75, 7.154, 17.964], [2.198, 6.412, 17.638], [9.127, 0.778, 15.258], [0.246, 5.314, 23.638], [1.997, 4.019, 23.264], [7.049, 8.778, 17.419], [3.917, 6.041, 19.918], [5.87, 4.001, 18.176], [7.247, 10.562, 23.64], [1.647, 10.243, 17.872], [3.471, 1.881, 17.158], [8.998, 5.273, 21.68], [7.155, 7.067, 20.179], [1.998, 10.522, 21.683], [5.497, 5.273, 21.681], [5.497, 2.548, 21.877], [5.443, 1.177, 15.134], [5.497, 4.02, 23.264], [7.246, 6.684, 22.164], [10.551, 8.6, 15.855], [10.242, 3.213, 14.764], [9.889, 8.81, 19.601], [1.997, 2.548, 21.875], [7.927, 1.92, 19.46], [3.747, 2.872, 23.69], [3.746, 1.433, 22.166], [5.878, 5.703, 19.314], [7.247, 8.121, 23.691], [1.996, 5.273, 21.681], [1.997, 9.269, 23.265], [7.961, 5.078, 19.072], [3.632, 1.101, 19.904], [0.246, 6.683, 22.163], [5.498, 9.27, 23.266], [0.245, 1.433, 22.164], [1.996, 7.8, 21.873], [3.747, 10.563, 23.641], [1.876, 3.623, 19.08], [8.717, 10.18, 17.574], [2.053, 1.757, 18.571], [3.503, 8.701, 19.535], [7.246, 1.434, 22.166], [3.746, 6.684, 22.163], [4.882, 10.052, 19.542], [3.516, 0.45, 12.007], [5.899, 7.255, 14.272], [8.659, 0.858, 12.77], [4.338, 6.459, 15.574], [3.758, 7.775, 17.31], [9.626, 6.35, 15.699], [7.28, 2.571, 16.338], [7.688, 5.902, 14.283], [0.534, 1.986, 17.092], [1.223, 5.989, 11.667], [7.591, 8.943, 12.539], [1.437, 9.383, 19.828], [10.584, 1.47, 13.657], [6.722, 8.68, 15.538], [3.657, 0.207, 15.826], [5.148, 2.953, 16.409], [1.633, 4.239, 16.126], [1.266, 6.617, 14.279], [4.312, 3.914, 14.729]]}, "run_times": ["melt and quench of 2 cells with the learned potential PET-MAD, 64 runs (163 atoms): 2,035 to 5,457 s each on 4 vCPUs (AMD EPYC, Intel Xeon).", "r²SCAN relaxation, 127 runs (163 atoms): 138 to 1,285 s each on 16 vCPUs (AMD EPYC, Intel Xeon).", "HSE06 single point, 4 runs (163 atoms): 678 to 1,212 s each on 16 vCPUs (Intel Xeon)."]}